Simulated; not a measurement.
{"formula": "CuMnOSe", "space_group": "P4/nmm", "property": "Bader charges", "method": {"name": "r²SCAN, with Bader's analysis of the density", "program": "our DFT code", "known_error": "In our tests on over 100 crystals, our DFT code's and VASP's mean charges of an element differed by 0.01 e in the median, and by about 0.3 e at most, in perchlorates, where our DFT code's match a calculation with all the electrons."}, "notes": ["A Bader charge is not an oxidation state: in a salt it's usually smaller, and in an alloy it also counts how the atoms share the space.", "Our own script averages the atoms' charges, and gives any maximum of the density on a bond between two like atoms of a non-metal or metalloid to those atoms.", "The remaining notes are on the crystal's structure and ground state.", "r²SCAN can choose the wrong magnetic order, or give one to a crystal that really has none."], "caution": "The crystal's structure or ground state is in some doubt; see the notes after the results.", "values": {"mean_charges_e": {"Cu": 1.13, "Mn": 1.18, "O": -1.15, "Se": -1.16}, "mean_basin_volumes_Å3": {"Cu": 11.3, "Mn": 14.3, "O": 13.2, "Se": 30.2}}, "structure": {"origin_choice": 2, "cell": {"a": 3.805, "c": 9.525}, "sites": [["Cu", "2c", 0.25, 0.25, 0.0268], ["Mn", "2c", 0.25, 0.25, 0.6172], ["O", "2a", 0.75, 0.25, 0], ["Se", "2c", 0.25, 0.25, 0.3435]], "relaxed_in": "r²SCAN", "starting_structure": "a calculated one from the Open Quantum Materials Database"}, "ground_state": {"method": "r²SCAN", "program": "our DFT code", "energy_above_hull_meV_per_atom": 424, "magnetic_order": "antiferromagnetic"}, "notes_on_the_results": {"notes": ["The remaining notes are on the crystal's structure and ground state.", "In its magnetic order, a distortion strains the crystal by up to 0.3%, which is averaged out in the structure that is given.", "Without a U, the gap in r²SCAN of a compound with moments on an open d shell can be several times too narrow."]}, "run_times": {"this_property": ["Our DFT code, r²SCAN single point with Bader charges (16 atoms, 336 k-points, spin-polarised): 49 s on 16 vCPUs (AMD EPYC)."]}}